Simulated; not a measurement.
{"formula": "Ba2LaTaO6", "space_group": "Fm-3m", "property": "Bader charges", "method": {"name": "r²SCAN, with Bader's analysis of the density", "program": "our DFT code", "known_error": "In our tests on over 100 crystals, our DFT code's and VASP's mean charges of an element differed by 0.01 e in the median, and by about 0.3 e at most, in perchlorates, where our DFT code's match a calculation with all the electrons."}, "notes": ["A Bader charge is not an oxidation state: in a salt it's usually smaller, and in an alloy it also counts how the atoms share the space.", "Our own script averages the atoms' charges, and gives any maximum of the density on a bond between two like atoms of a non-metal or metalloid to those atoms.", "The values leave out spin–orbit coupling.", "The remaining notes are on the crystal's structure and ground state.", "In a wide-gap oxide of Ti, V, Nb, Ta, Mo or W, the gap in r²SCAN is typically 0 to 15% below the measured edge of absorption, by our tests."], "values": {"mean_charges_e": {"Ba": 1.6, "La": 2.09, "Ta": 3.01, "O": -1.38}, "mean_basin_volumes_Å3": {"Ba": 24.6, "La": 17.3, "Ta": 8.8, "O": 14.8}}, "structure": {"cell": {"a": 8.697}, "sites": [["Ba", "8c", 0.25, 0.25, 0.25], ["La", "4a", 0, 0, 0], ["Ta", "4b", 0.5, 0.5, 0.5], ["O", "24e", 0.2711, 0, 0]], "relaxed_in": "r²SCAN", "starting_structure": "a calculated one from the Open Quantum Materials Database"}, "ground_state": {"method": "r²SCAN", "program": "our DFT code", "energy_above_hull_meV_per_atom": 24, "magnetic_order": "none"}, "notes_on_the_results": {"notes": ["The remaining notes are on the crystal's structure and ground state.", "The crystal lies 24 meV per atom above another structure of this formula, one from the Materials Project in space group C2/m."]}, "run_times": {"this_property": ["Our DFT code, r²SCAN single point with Bader charges (10 atoms, 6×6×6 k-mesh): 7 s on 4 vCPUs (AMD EPYC)."]}}